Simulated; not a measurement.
{"formula": "BaSrCa2S4", "space_group": "Imma", "property": "large polarons", "method": {"name": "r²SCAN+rVV10, by Fröhlich's model and Feynman's solution of it, from the band masses, the Born charges and the vibrations at Γ, with the response to a field in r²SCAN", "program": "dft", "known_error": "In our tests on six simple semiconductors and halides, the electrons' coupling lay within 20% of the value that follows from measurements in five (listed by Devreese, arXiv:cond-mat/0004497) and was half of it in CuCl (whose measured phonon we took from memory), and holes, edges of d or f bands and compounds of Pb, Bi or Po weren't tested."}, "notes": ["Masses are in electron masses, at the polar phonons' energy from each band edge, and α is the Fröhlich coupling. The model leaves out short-range forces, which can trap a carrier whatever its α.", "The remaining notes are on the crystal's structure and ground state.", "The gap in r²SCAN+rVV10 is typically 20 to 30% too narrow, by our tests."], "structure": {"cell": {"a": 8.392, "b": 8.426, "c": 11.894}, "sites": [["Ba", "4c", 0.25, 0.25, 0.25], ["Sr", "4a", 0, 0, 0], ["Ca", "4b", 0, 0, 0.5], ["Ca", "4d", 0.25, 0.25, 0.75], ["S", "8h", 0, 0.019, 0.7455], ["S", "8i", 0.2414, 0.25, 0.5092]], "relaxed_in": "r²SCAN+rVV10", "starting_structure": "a calculated one from the Alexandria database"}, "values": {"electron_frohlich_coupling": 1.67, "electron_polaron_binding_meV": 65, "electron_polaron_mass_m_e": 0.63, "hole_frohlich_coupling": 2.24, "hole_polaron_binding_meV": 87, "hole_polaron_mass_m_e": 1.4, "mean_longitudinal_polar_phonon_meV": 38}, "ground_state": {"method": "r²SCAN+rVV10", "program": "dft", "energy_above_hull_meV_per_atom": 42, "magnetic_order": "none"}, "notes_on_the_results": {"notes": ["ε∞ is 4.53 and ε₀ is 11.4, and 1/ε∞ − 1/ε₀, as a mean over directions, is 0.133. The longitudinal polar modes that screen most lie at about 39 meV.", "Electrons, at Γ: the conductivity mass is 0.46, and α uses ⟨√m⟩² = 0.44. Summed over the polar modes, α is 1.67, and with a mean phonon of 38 meV the length √(ħ/2mω) is 15.2 Å. The polaron is bound by 64.6 meV, and its mass is 0.63.", "Holes, at Γ: the conductivity mass is 0.86, and α uses ⟨√m⟩² = 0.79, over 2 bands. Summed over the polar modes, α is 2.24, and with a mean phonon of 38 meV the length √(ħ/2mω) is 11.3 Å. The polaron is bound by 87.2 meV, and its mass is 1.4. The bands' mixing, which is left out, would make the polaron heavier. By direction and band, the masses run from about 0.33 to 1.8 or more, so one mass stands for them only roughly.", "Each band within 0.12 eV of an edge is calculated out to 0.4 Å⁻¹ from it, and interpolated smoothly between the calculated directions. The conductivity mass is from the carriers' mean squared speed in those bands, by Boltzmann's weights. Their kT is set to two fifths of the phonons' energy, so that a parabolic band's current would be carried at that energy.", "For the coupling and the range of masses, a band is taken as a parabola in each direction, which understates α and the polaron's mass where it flattens further out. Where it doesn't reach the phonons' energy, the parabola is fitted where it comes nearest to that, and is rough. In the coupling, a split-off band counts by its Boltzmann factor at 300 K, or is left out if it's over 0.04 eV away and flat in some direction. A polaron's mass is the conductivity mass times the factor that Feynman's whole solution gives for the ellipsoid that best fits its band."]}, "run_times": {"this_property": ["r²SCAN+rVV10 finite-difference Γ-point phonons with their ground state (16 atoms, 48 k-points): 3.6 min on 16 vCPUs (Intel Xeon).", "r²SCAN DFPT permittivity and Born charges with their ground state (16 atoms, 48 k-points, further k-points of its own for the field's response): 34 s on 16 vCPUs (Intel Xeon).", "r²SCAN+rVV10 single point with band energies (16 atoms, 3×3×3 k-mesh, bands at 56 k-points): 14 s on 16 vCPUs (Intel Xeon).", "Together these used 71 vCPU-minutes."]}}